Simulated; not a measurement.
{"formula": "YPd2Sb2", "space_group": "P4/nmm", "property": "plasma frequency and Fermi velocity", "method": {"name": "r²SCAN", "program": "The DFT code and BoltzTraP2 26.3.1", "known_error": "In our tests on 28 metals, its plasma frequencies missed the measured ones by 13% in the median and were mostly too high, most of all in the magnets Fe and FeSn, at 1.7 and 2.6 times the measured."}, "notes": ["BoltzTraP2 interpolated the bands from 4125 irreducible k-points. The sums over the Fermi surface are at 300 K, without spin–orbit coupling. The plasma frequency is Drude's, unscreened. All electrons are taken to have one mean free path λ, which isn't calculated. Correlations that make electrons heavier are left out."], "values": {"plasma_frequency_eV": 3.07, "rms_fermi_velocity_1e5_m_per_s": 3.6, "resistivity_times_mean_free_path_1e-16_ohm_m2": 21.3, "lowest_plasma_frequency_eV": 2.93, "highest_plasma_frequency_eV": 3.14, "resistivity_times_mean_free_path_along_best_axis_1e-16_ohm_m2": 19.2, "resistivity_times_mean_free_path_along_worst_axis_1e-16_ohm_m2": 27.1}, "structure": {"origin_choice": 2, "cell": {"a": 4.42, "c": 11.294}, "sites": [["Y", "2c", 0.25, 0.25, 0.2184], ["Pd", "2a", 0.75, 0.25, 0], ["Pd", "2c", 0.25, 0.25, 0.6395], ["Sb", "2b", 0.75, 0.25, 0.5], ["Sb", "2c", 0.25, 0.25, 0.8665]], "relaxed_in": "r²SCAN", "starting_structure": "a calculated one from the Open Quantum Materials Database"}, "ground_state": {"method": "r²SCAN", "program": "dft", "energy_above_hull_meV_per_atom": 153, "magnetic_order": "none"}, "notes_on_the_results": {"notes": ["The plasma frequency is 3.14 eV in the ab plane and 2.93 along c, with a root mean square of 3.07. On their own k-mesh, these sums have 0.61 states per eV and atom at the Fermi level.", "The resistivity times λ is 19.2 × 10⁻¹⁶ Ω m² in the ab plane and 27.1 along c, with a harmonic mean of 21.3."]}, "run_times": {"this_property": ["r²SCAN single point with band energies (10 atoms, 196 k-points, bands at 45 k-points): 32 s on 4 vCPUs (Intel Xeon).", "r²SCAN single point with band energies, 14 runs (10 atoms, 196 k-points): from 13 s (bands at 105 k-points) to 50 s (bands at 1,031 k-points) on 16 vCPUs (Intel Xeon), summing to 7.3 min.", "BoltzTraP2, band interpolation and Boltzmann transport, 5 runs (10 atoms, 5 bands): from 3 s (105 irreducible k-points) to 16 s (1,518 irreducible k-points) on 4 vCPUs (Intel Xeon), summing to 34 s.", "BoltzTraP2, band interpolation and Boltzmann transport (10 atoms, 5 bands, 4,125 irreducible k-points): 69 s on 32 vCPUs (AMD EPYC).", "Together these used 2.6 vCPU-hours."]}}